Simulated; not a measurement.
{"formula": "Sc3Ga2", "space_group": "P4/mbm", "property": "Bader charges", "method": {"name": "r²SCAN, with Bader's analysis of the density", "program": "our DFT code", "known_error": "In our tests on over 100 crystals, our DFT code's and VASP's mean charges of an element differed by 0.01 e in the median, and by about 0.3 e at most, in perchlorates, where our DFT code's match a calculation with all the electrons."}, "notes": ["Sites are numbered by element in the order of the structure's list, and are given only where an element's atoms differ by 0.05 e or more.", "A Bader charge is not an oxidation state: in a salt it's usually smaller, and in an alloy it also counts how the atoms share the space.", "Our own script averages the atoms' charges, and gives any maximum of the density on a bond between two like atoms of a non-metal or metalloid to those atoms.", "Electrons between the atoms, as in an electride, count as an atom's unless the density has a maximum there."], "structure": {"cell": {"a": 7.277, "c": 3.883}, "sites": [["Sc", "2a", 0, 0, 0], ["Sc", "4h", 0.1758, 0.6758, 0.5], ["Ga", "4g", 0.3767, 0.8767, 0]], "relaxed_in": "r²SCAN", "starting_structure": "a calculated one from the Alexandria database"}, "values": {"mean_charges_e": {"Sc": 1.28, "Ga": -1.93}, "charges_of_unlike_sites_e": {"Sc1": 1.05, "Sc2": 1.4}, "mean_basin_volumes_Å3": {"Sc": 14.5, "Ga": 29.7}}, "ground_state": {"method": "r²SCAN", "program": "our DFT code", "energy_above_hull_meV_per_atom": 47, "magnetic_order": "none"}, "notes_on_the_results": {"notes": ["The remaining notes are on the crystal's structure and ground state.", "The crystal lies 47 meV per atom above another structure of this formula, a measured one (COD 1522457) in space group I4/mcm."]}, "run_times": {"this_property": ["Our DFT code, r²SCAN single point with Bader charges (10 atoms, 448 k-points): 28 s on 4 vCPUs (Intel Xeon)."]}}